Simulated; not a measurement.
{"formula": "C22H18Cu4I4N4S2", "space_group": "P-1", "property": "orbital make-up of the electronic states", "method": {"name": "r²SCAN+rVV10, with Löwdin's projections of the states", "program": "our DFT code", "known_error": "In our tests on 61 crystals, our DFT code and VASP agreed within 0.05 eV on a centre and 1 point on a share nine times in ten, but another choice of orbitals often changes a share by 10 to 60% of itself, and typically moves a centre by 0.1 eV, or by 0.3 for an early metal's d and 0.7 for a metal's p."}, "notes": ["Our DFT code projects the states on free atoms' orbitals, made orthogonal by Löwdin's method, and our own script averages over energy, so counts and shares are approximate.", "A shell's centre is the mean energy of the middle 80% of its filled states, over all its element's atoms, and its marks are the means around their 10% and 90% points. Its count includes its share of the bonds, so a formally empty shell has one too.", "Energies are from the valence-band top, and states are counted down to −12 eV. A shell may have gaps between its marks, so its centre is a mean and needn't be a level. Weight in a distant band can pull a mark far out, and the centre too.", "The shares of the highest filled and the lowest empty state are means over any states that are degenerate with them. Those within 0.3 eV can differ, since a flatter band nearby can outweigh that state.", "The rest of the states lies in shells that aren't named, such as most elements' outer s, or in no orbital, as between the atoms. Most metals' empty p shells aren't projected on, so their neighbours' counts and shares take in part of that weight.", "These states are calculated without spin–orbit coupling, which would split I 5p.", "The remaining notes are on the crystal's structure and ground state.", "r²SCAN binds monovalent Cu in halides too weakly against divalent Cu and the metal, by 0.3 to 0.5 eV for each Cu atom in our tests against measurement. So it makes the real CuCl, CuBr and CuI unstable, and halides with less Cu too stable.", "r²SCAN+rVV10 puts Cu's and Ag's filled d levels too high, so such a compound's gap is typically 0.6 to 1.1 eV too narrow, and can close."], "caution": "Some of these results are doubtful; see the notes after them.", "structure": {"cell": {"a": 7.487, "b": 8.33, "c": 11.498, "alpha": 94.72, "beta": 103.22, "gamma": 92.93}, "sites": [["N", "2i", 0.1047, 0.3233, 0.1758], ["N", "2i", 0.3898, 0.482, 0.2207], ["H", "2i", 0.0572, 0.6482, 0.7023], ["H", "2i", 0.0519, 0.2078, 0.5886], ["H", "2i", 0.0973, 0.0484, 0.4056], ["H", "2i", 0.1577, 0.559, 0.4343], ["H", "2i", 0.3046, 0.394, 0.7114], ["H", "2i", 0.3523, 0.7418, 0.5279], ["H", "2i", 0.398, 0.0734, 0.3516], ["H", "2i", 0.3906, 0.601, 0.9045], ["H", "2i", 0.4411, 0.6525, 0.0623], ["Cu", "2i", 0.0345, 0.8806, 0.9146], ["Cu", "2i", 0.3546, 0.0414, 0.0329], ["C", "2i", 0.071, 0.3935, 0.2773], ["C", "2i", 0.1818, 0.2201, 0.5622], ["C", "2i", 0.1914, 0.5085, 0.3531], ["C", "2i", 0.2079, 0.1294, 0.461], ["C", "2i", 0.2631, 0.3797, 0.1513], ["C", "2i", 0.323, 0.325, 0.6315], ["C", "2i", 0.3589, 0.5476, 0.3243], ["C", "2i", 0.3764, 0.1444, 0.4297], ["C", "2i", 0.4824, 0.7502, 0.5017], ["C", "2i", 0.4869, 0.5875, 0.9892], ["C", "2i", 0.493, 0.3415, 0.6003], ["S", "2i", 0.2962, 0.3049, 0.0103], ["I", "2i", 0.1623, 0.8682, 0.1458], ["I", "2i", 0.3167, 0.9276, 0.8078]], "relaxed_in": "r²SCAN+rVV10", "starting_structure": "a measured one from the Crystallography Open Database"}, "values": {"filled_shells": {"N 2p": {"electrons_per_atom": 3.3, "centre_eV": -5.35, "lower_mark_eV": -9.5, "upper_mark_eV": -2.4}, "H 1s": {"electrons_per_atom": 0.7, "centre_eV": -6.94, "lower_mark_eV": -10.6, "upper_mark_eV": -4.4}, "Cu 3d": {"electrons_per_atom": 9.8, "centre_eV": -1.57, "lower_mark_eV": -3.3, "upper_mark_eV": -0.5}, "C 2p": {"electrons_per_atom": 2.7, "centre_eV": -6.14, "lower_mark_eV": -10.1, "upper_mark_eV": -2.5}, "S 3p": {"electrons_per_atom": 3.8, "centre_eV": -4.83, "lower_mark_eV": -8.1, "upper_mark_eV": -1.8}, "I 5p": {"electrons_per_atom": 5.5, "centre_eV": -2.8, "lower_mark_eV": -4.6, "upper_mark_eV": -0.6}}, "shares_within_0.3_eV_of_the_valence_band_top_percent": {"Cu 3d": 57, "I 5p": 35, "N 2p": 3, "S 3p": 1, "C 2p": 1, "the rest": 2}, "shares_within_0.3_eV_of_the_conduction_band_bottom_percent": {"C 2p": 68, "N 2p": 24, "Cu 3d": 2, "I 5p": 1, "the rest": 4}, "shares_of_the_highest_filled_state_percent": {"Cu 3d": 51, "I 5p": 39, "S 3p": 4, "N 2p": 3, "C 2p": 1, "the rest": 2}, "shares_of_the_lowest_empty_state_percent": {"C 2p": 68, "N 2p": 26, "Cu 3d": 2, "I 5p": 1, "the rest": 4}}, "ground_state": {"method": "r²SCAN+rVV10", "program": "our DFT code", "energy_above_hull_meV_per_atom": 238, "magnetic_order": "none"}, "notes_on_the_results": {"notes": ["What a shell has below the lowest energy that is counted, as in the 2s bands of N, O and F, is left out, so its count can be short. That limit may run through a band here, so the marks and centres of H 1s and C 2p may depend on it."]}, "run_times": {"this_property": ["Our DFT code, r²SCAN+rVV10 single point with density of states (54 atoms, 36 k-points, 280-point k-mesh for the density of states): 1.9 min on 16 vCPUs (AMD EPYC)."]}}